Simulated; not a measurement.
{"series": "Ions by the loss of OEt from Si(OH)(OEt)ₙ, in the gas", "what_changes": "the number of OEt ligands, n", "about": "These values are gathered from the members' own records, and the series may have further members that aren't given here. A pair of members is compared in the methods that have both. The methods disagree on it if two put it in opposite orders, each by more than any stated margin, and it's otherwise too close to tell if one is within that margin. Signs are counted likewise. A percentage is null where the mean size is within the margin. Agreement between methods doesn't show that they're right.", "quantities": [{"quantity": "the threshold at 0 K of dissociative attachment, with the electron on what is lost, in eV", "methods_and_checks": ["A threshold is the least energy that an electron has to bring for the parts at rest, with no barrier or resonance calculated, and a negative one means that the step gives out energy. Single points in PySCF, in a triple-zeta basis with diffuse functions (quadruple zeta for CCSD(T)), on ωB97X-D3(BJ) structures, with a shared spin–orbit shift and, unless the value is vertical, zero-point energy. A member may never have been made. Each ion has the lowest form that any start reached. Other isomers weren't searched for, and may lie lower. Thresholds of attachment aren't checked against measurements."], "members": [{"member": "e⁻ + Si(OH)(OEt) → Si(OH) + OEt⁻", "ωB97M-V": 3.26, "PBE0-D3(BJ)": 3.08, "r²SCAN-D4": 3.04, "B2GP-PLYP-D3(BJ)": 3.19, "CCSD(T)": 3.2}, {"member": "e⁻ + Si(OH)(OEt)2 → Si(OH)(OEt) + OEt⁻", "ωB97M-V": 1.04, "PBE0-D3(BJ)": 1.3, "r²SCAN-D4": 1.38, "B2GP-PLYP-D3(BJ)": 1.24, "CCSD(T)": 1.18}, {"member": "e⁻ + Si(OH)(OEt)3 → Si(OH)(OEt)2 + OEt⁻", "ωB97M-V": 3.8, "PBE0-D3(BJ)": 3.54, "r²SCAN-D4": 3.45, "B2GP-PLYP-D3(BJ)": 3.7}], "agreement": {"margin": 0.05, "all methods": {"on_each_member's_sign": {"agree": 3, "disagree": 0}, "on_each_pair's_order": {"agree": 3, "disagree": 0}}, "PBE0-D3(BJ) against ωB97M-V": {"on_each_member's_sign": {"agree": 3, "disagree": 0}, "on_each_pair's_order": {"agree": 3, "disagree": 0}, "mean_difference": -0.06, "mean_absolute_difference_as_percent_of_the_mean_size": 8.6, "mean_absolute_difference_in_changes_between_members_as_percent_of_their_mean_size": 18.8}, "r²SCAN-D4 against ωB97M-V": {"on_each_member's_sign": {"agree": 3, "disagree": 0}, "on_each_pair's_order": {"agree": 3, "disagree": 0}, "mean_difference": -0.0767, "mean_absolute_difference_as_percent_of_the_mean_size": 11.2, "mean_absolute_difference_in_changes_between_members_as_percent_of_their_mean_size": 25.0}, "B2GP-PLYP-D3(BJ) against ωB97M-V": {"on_each_member's_sign": {"agree": 3, "disagree": 0}, "on_each_pair's_order": {"agree": 3, "disagree": 0}, "mean_difference": 0.01, "mean_absolute_difference_as_percent_of_the_mean_size": 4.6, "mean_absolute_difference_in_changes_between_members_as_percent_of_their_mean_size": 10.9}, "CCSD(T) against ωB97M-V": {"on_each_member's_sign": {"agree": 2, "disagree": 0}, "on_each_pair's_order": {"agree": 1, "disagree": 0}, "mean_difference": 0.04, "mean_absolute_difference_as_percent_of_the_mean_size": 4.7, "mean_absolute_difference_in_changes_between_members_as_percent_of_their_mean_size": 9.0}}}, {"quantity": "the threshold at 0 K of dissociative ionisation, in eV", "methods_and_checks": ["A threshold is the least energy that an electron has to bring for the parts at rest, with no barrier or resonance calculated, and a negative one means that the step gives out energy. Single points in PySCF, in a triple-zeta basis with diffuse functions (quadruple zeta for CCSD(T)), on ωB97X-D3(BJ) structures, with a shared spin–orbit shift and, unless the value is vertical, zero-point energy. A member may never have been made. Each ion has the lowest form that any start reached. Other isomers weren't searched for, and may lie lower. The check that follows covers only the members that are marked as within it. On 16 measured thresholds of dissociative ionisation (of halomethanes, three hydrides and three carbonyls), ωB97M-V is off by a mean of 0.25 eV (2.1%), which passes the limit of 3% that was set beforehand, as do its trends."], "members": [{"member": "e⁻ + Si(OH)(OEt) → Si(OH)⁺ + OEt + 2 e⁻", "note": "OEt keeps 1 imaginary mode, of up to 64i cm⁻¹, which pushing the atoms that way didn't remove.", "ωB97M-V": 11.23, "PBE0-D3(BJ)": 11.31, "r²SCAN-D4": 11.35, "B2GP-PLYP-D3(BJ)": 11.39, "CCSD(T)": 11.49}, {"member": "e⁻ + Si(OH)(OEt)2 → Si(OH)(OEt)⁺ + OEt + 2 e⁻", "note": "OEt keeps 1 imaginary mode, of up to 64i cm⁻¹, which pushing the atoms that way didn't remove.", "ωB97M-V": 11.28, "PBE0-D3(BJ)": 11.26, "r²SCAN-D4": 11.23, "B2GP-PLYP-D3(BJ)": 11.4, "CCSD(T)": 11.56}, {"member": "e⁻ + Si(OH)(OEt)3 → Si(OH)(OEt)2⁺ + OEt + 2 e⁻", "note": "OEt keeps 1 imaginary mode, of up to 64i cm⁻¹, which pushing the atoms that way didn't remove.", "ωB97M-V": 11.28, "PBE0-D3(BJ)": 11.13, "r²SCAN-D4": 11.11, "B2GP-PLYP-D3(BJ)": 11.28}], "agreement": {"margin": 0.05, "all methods": {"on_each_member's_sign": {"agree": 3, "disagree": 0}, "on_each_pair's_order": {"agree": 0, "disagree": 1, "too_close_to_tell": 2}}, "PBE0-D3(BJ) against ωB97M-V": {"on_each_member's_sign": {"agree": 3, "disagree": 0}, "on_each_pair's_order": {"agree": 0, "disagree": 0, "too_close_to_tell": 3}, "mean_difference": -0.03, "mean_absolute_difference_as_percent_of_the_mean_size": 0.7, "mean_absolute_difference_in_changes_between_members_as_percent_of_their_mean_size": null}, "r²SCAN-D4 against ωB97M-V": {"on_each_member's_sign": {"agree": 3, "disagree": 0}, "on_each_pair's_order": {"agree": 0, "disagree": 0, "too_close_to_tell": 3}, "mean_difference": -0.0333, "mean_absolute_difference_as_percent_of_the_mean_size": 1.0, "mean_absolute_difference_in_changes_between_members_as_percent_of_their_mean_size": null}, "B2GP-PLYP-D3(BJ) against ωB97M-V": {"on_each_member's_sign": {"agree": 3, "disagree": 0}, "on_each_pair's_order": {"agree": 0, "disagree": 0, "too_close_to_tell": 3}, "mean_difference": 0.0933, "mean_absolute_difference_as_percent_of_the_mean_size": 0.8, "mean_absolute_difference_in_changes_between_members_as_percent_of_their_mean_size": null}, "CCSD(T) against ωB97M-V": {"on_each_member's_sign": {"agree": 2, "disagree": 0}, "on_each_pair's_order": {"agree": 0, "disagree": 0, "too_close_to_tell": 1}, "mean_difference": 0.27, "mean_absolute_difference_as_percent_of_the_mean_size": 2.4, "mean_absolute_difference_in_changes_between_members_as_percent_of_their_mean_size": null}}}, {"quantity": "the threshold at 0 K of dissociative attachment, with the electron on what remains, in eV", "methods_and_checks": ["A threshold is the least energy that an electron has to bring for the parts at rest, with no barrier or resonance calculated, and a negative one means that the step gives out energy. Single points in PySCF, in a triple-zeta basis with diffuse functions (quadruple zeta for CCSD(T)), on ωB97X-D3(BJ) structures, with a shared spin–orbit shift and, unless the value is vertical, zero-point energy. A member may never have been made. Each ion has the lowest form that any start reached. Other isomers weren't searched for, and may lie lower. Thresholds of attachment aren't checked against measurements."], "members": [{"member": "e⁻ + Si(OH)(OEt) → Si(OH)⁻ + OEt", "note": "OEt keeps 1 imaginary mode, of up to 64i cm⁻¹, which pushing the atoms that way didn't remove.", "ωB97M-V": 4.49, "PBE0-D3(BJ)": 4.03, "r²SCAN-D4": 3.96, "B2GP-PLYP-D3(BJ)": 4.46, "CCSD(T)": 4.44}, {"member": "e⁻ + Si(OH)(OEt)3 → Si(OH)(OEt)2⁻ + OEt", "note": "OEt keeps 1 imaginary mode, of up to 64i cm⁻¹, which pushing the atoms that way didn't remove.", "ωB97M-V": 3.78, "PBE0-D3(BJ)": 3.69, "r²SCAN-D4": 3.72, "B2GP-PLYP-D3(BJ)": 3.98}], "agreement": {"margin": 0.05, "all methods": {"on_each_member's_sign": {"agree": 2, "disagree": 0}, "on_each_pair's_order": {"agree": 1, "disagree": 0}}, "PBE0-D3(BJ) against ωB97M-V": {"on_each_member's_sign": {"agree": 2, "disagree": 0}, "on_each_pair's_order": {"agree": 1, "disagree": 0}, "mean_difference": -0.275, "mean_absolute_difference_as_percent_of_the_mean_size": 6.7, "mean_absolute_difference_in_changes_between_members_as_percent_of_their_mean_size": 52.1}, "r²SCAN-D4 against ωB97M-V": {"on_each_member's_sign": {"agree": 2, "disagree": 0}, "on_each_pair's_order": {"agree": 1, "disagree": 0}, "mean_difference": -0.295, "mean_absolute_difference_as_percent_of_the_mean_size": 7.1, "mean_absolute_difference_in_changes_between_members_as_percent_of_their_mean_size": 66.2}, "B2GP-PLYP-D3(BJ) against ωB97M-V": {"on_each_member's_sign": {"agree": 2, "disagree": 0}, "on_each_pair's_order": {"agree": 1, "disagree": 0}, "mean_difference": 0.085, "mean_absolute_difference_as_percent_of_the_mean_size": 2.8, "mean_absolute_difference_in_changes_between_members_as_percent_of_their_mean_size": 32.4}}}]}